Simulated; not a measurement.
{"formula": "K2PuAl2Sb4", "space_group": "C2/m", "property": "Mössbauer parameters", "of": {"nucleus": "121Sb"}, "method": {"name": "r²SCAN+rVV10", "program": "dft", "known_error": "In our tests its isomer shifts missed 16 measured ones by 0.5 mm/s on average, and its quadrupole couplings missed 83 measured ones of various elements, three of them Sb's, by 10% in the median."}, "notes": ["The parameters are for atoms at rest. Velocities are for the γ ray of 37.13 keV. The coupling is eQVzz, for the ground level's tabulated quadrupole moment Q of −543 mb (Stone, IAEA, INDC(NDS)-0833, 2021). A site's number counts its element's sites in the structure's order.", "The hyperfine field rests on the calculated magnetic order, leaves out its orbital and dipolar parts, and isn't given as a value. At Sb in Pd₂MnSb it was 15% too large (Phys. Rev. C 13, OSTI 7362589).", "The isomer shift is against InSb, from the density at the nucleus by a straight line that is fitted to the measured shifts of 16 sites. In our tests that line put InSb itself at +0.47 mm/s, and not at zero. How well it ranks similar crystals hasn't been tested.", "Spin–orbit coupling is left out, which can move the gradients at and beside Pu and Sb. In our tests it moved some heavy elements' by next to nothing, and Bi's in Bi₂Se₃ by over half.", "The gradients are those of the magnetic state, whose order, uneven filling of the orbitals or slight distortion can give a site a gradient or an asymmetry that the structure's symmetry forbids.", "The remaining notes are on the crystal's structure and ground state.", "A partly filled 5f shell has several states in r²SCAN, and a calculation can end in one that is up to 0.1 eV per atom above the lowest, with another gap and another ranking of the magnetic orders.", "The ground state's two gaps alone don't show whether spin–orbit coupling has inverted the bands.", "r²SCAN+rVV10 can choose the wrong magnetic order, or give one to a crystal that really has none."], "caution": "The crystal's structure or ground state is in some doubt; see the notes after the results.", "structure": {"cell": {"a": 16.384, "b": 4.361, "c": 8.379, "beta": 108.39}, "sites": [["K", "4i", 0.1307, 0, 0.5538], ["Pu", "2a", 0, 0, 0], ["Al", "4i", 0.3292, 0, 0.0235], ["Sb", "4i", 0.2055, 0, 0.1851], ["Sb", "4i", 0.4853, 0, 0.2494]], "relaxed_in": "r²SCAN+rVV10", "starting_structure": "a calculated one from the Alexandria database"}, "values": {"sites": {"Sb1": {"isomer_shift_mm_per_s": 0.4, "quadrupole_coupling_mm_per_s": 4.82, "Vzz_1e21_V_per_m2": -11.0, "asymmetry": 0.65, "Vzz_axis": "at 60° to its shortest bond (to Al)", "contact_hyperfine_field_T": null}, "Sb2": {"isomer_shift_mm_per_s": 0.05, "quadrupole_coupling_mm_per_s": -6.44, "Vzz_1e21_V_per_m2": 14.7, "asymmetry": 0.51, "Vzz_axis": "towards a neighbouring Al", "contact_hyperfine_field_T": null}}, "mean_isomer_shift_mm_per_s": 0.22}, "ground_state": {"method": "r²SCAN+rVV10", "program": "dft", "energy_above_hull_meV_per_atom": 42, "magnetic_order": "antiferromagnetic"}, "notes_on_the_results": {"notes": ["At Sb1 the calculation gives a contact hyperfine field of size 2.0 T.", "At Sb2 the calculation gives a contact hyperfine field of size 0.7 T.", "By Löwdin's projections, Sb1's valence shell holds 1.54 s and 3.79 p electrons, of which the p orbital along the axis of Vzz holds 1.38 electrons, and the two across it 1.21 each on average; Sb2's valence shell holds 1.57 s and 3.76 p electrons, of which the p orbital along the axis of Vzz holds 1.15 electrons, and the two across it 1.31 each on average. These counts move charge from anions to cations, so they compare only between sites with like neighbours, and to about 0.03 electron. In our tests an imbalance of under 0.2 electron followed the gradient poorly. In a few test crystals an s electron was worth about −19 mm/s of shift, and a p electron +1.", "The remaining notes are on the crystal's structure and ground state.", "The ground state's moments on plutonium are the spins alone, without the orbital moments that spin–orbit coupling brings. The real moments on plutonium, and their order, may be quite different, or they may vanish.", "In r²SCAN+rVV10, a gap as narrow as this crystal's is often half the real one, or less."]}, "run_times": {"this_property": ["r²SCAN+rVV10 single point with electric field gradients (18 atoms, 80 k-points, spin-polarised): 16 min on 16 vCPUs (Intel Xeon).", "r²SCAN+rVV10 single point (18 atoms, 80 k-points, spin-polarised): 13 min on 16 vCPUs (Intel Xeon).", "Together these used 7.8 vCPU-hours."]}}